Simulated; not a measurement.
{"formula": "BaPd3Sn2", "space_group": "P6/mmm", "property": "electric field gradients and quadrupole couplings", "method": {"name": "r²SCAN", "program": "our DFT code", "known_error": "In our tests on 74 crystals, 83 quadrupole couplings of various elements lay typically 10% from the measured ones, and within 25% four times in five, though small ones can be far off."}, "notes": ["The gradients are for atoms at rest. Vzz is the tensor's principal value of largest size. A coupling is the size of eQVzz/h, for the isotope's tabulated quadrupole moment Q (Stone, IAEA, INDC(NDS)-0833, 2021).", "Spin–orbit coupling is left out, which can move the gradients at and beside Sn. In our tests it moved some heavy elements' by next to nothing, and Bi's in Bi₂Se₃ by over half.", "The gradient at Pd is what is left of large parts that cancel. In our repeats of gradients over 0.3 × 10²¹ V/m² that passed our other checks, our DFT code's and VASP's sizes differed by over a quarter at 3 of 36 sites of Pd and 12 of 55 of Pt."], "caution": "Some of these results are doubtful; see the notes after them.", "structure": {"cell": {"a": 6.183, "c": 4.101}, "sites": [["Ba", "1a", 0, 0, 0], ["Pd", "3g", 0.5, 0, 0.5], ["Sn", "2c", "1/3", "2/3", 0]], "relaxed_in": "r²SCAN", "starting_structure": "a calculated one from the Alexandria database"}, "values": {"sites": {"Ba": {"Vzz_1e21_V_per_m2": 13.9, "asymmetry": 0.0, "Vzz_axis": "along c", "isotope": "137Ba", "quadrupole_coupling_size_MHz": 79.3, "highest_NQR_line_MHz": 39.7}, "Pd": {"Vzz_1e21_V_per_m2": 3.32, "asymmetry": 0.21, "isotope": "105Pd", "quadrupole_coupling_size_MHz": 53.0, "highest_NQR_line_MHz": 15.8}, "Sn": {"Vzz_1e21_V_per_m2": -12.4, "asymmetry": 0.0}}}, "ground_state": {"method": "r²SCAN", "program": "our DFT code", "energy_above_hull_meV_per_atom": 53, "magnetic_order": "none"}, "notes_on_the_results": {"notes": ["At Pd and Sn, a coarser mesh of k-points may change the gradient by up to a quarter, or by 0.04 × 10²¹ V/m² where it is small."]}, "run_times": {"this_property": ["Our DFT code, r²SCAN single point with electric field gradients, 2 runs (6 atoms): 15 s (1,936 k-points) and 62 s (3,380 k-points) on 4 vCPUs."]}}